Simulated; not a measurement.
{"formula": "LaTa3O9", "space_group": "P2_1/m", "property": "refractive index and optical absorption", "method": {"name": "r²SCAN by independent particles, moved to HSE06's gap, without excitons, local fields, phonons or spin–orbit coupling", "program": "dft", "known_error": "In our tests on 54 crystals with direct gaps over 1.2 eV, it missed the refractive index measured below the gap by 3% on average, while Abbe numbers were about a quarter too high, and absorption near the edge was often only half the measured."}, "notes": ["r²SCAN misplaces the f levels of La, so the transitions from or to them are unreliable.", "The onsets share the error of HSE06's gap. In our tests on 35 oxides of early transition metals to which it gave over 4 eV, HSE06's gap was always wider than the measured one, mostly an edge of absorption, by 1.0 eV on average.", "Coordinates of k are in the reciprocal axes of the conventional cell.", "The remaining notes are on the crystal's structure and ground state.", "In a wide-gap oxide of Ti, V, Nb, Ta, Mo or W, the gap in r²SCAN is typically 0 to 15% below the measured edge of absorption, by our tests."], "structure": {"cell": {"a": 5.489, "b": 7.6, "c": 8.212, "beta": 92.32}, "sites": [["La", "2e", 0.0332, 0.25, 0.4348], ["Ta", "2a", 0, 0, 0], ["Ta", "4f", 0.4751, 0.0068, 0.6999], ["O", "2e", 0.0785, 0.25, 0.9875], ["O", "2e", 0.3637, 0.25, 0.6641], ["O", "2e", 0.449, 0.25, 0.3121], ["O", "4f", 0.1595, 0.5504, 0.7888], ["O", "4f", 0.27, 0.535, 0.4682], ["O", "4f", 0.3126, 0.5449, 0.1237]], "relaxed_in": "r²SCAN", "starting_structure": "a calculated one from the Alexandria database"}, "values": {"refractive_index_at_long_wavelengths": 2.12, "electronic_permittivity": 4.49, "refractive_index_at_589_nm": 2.17, "refractive_index_at_589_nm_by_polarisation": {"at 14° from c": 2.1, "at 16° from a": 2.19, "along b": 2.23}, "birefringence_at_long_wavelengths": 0.109, "birefringence_at_589_nm": 0.125, "abbe_number": 29, "onset_of_direct_absorption_at_1_per_μm_eV": 4.91, "onset_above_band_gap_eV": 0.22, "onset_of_direct_absorption_at_10_per_μm_eV": 5.09, "direct_absorption_at_589_nm_per_μm": 0, "efficiency_of_an_ideal_solar_cell_0.5_μm_thick_by_direct_absorption_percent": 0.0}, "ground_state": {"method": "r²SCAN", "program": "dft", "energy_above_hull_meV_per_atom": 0, "magnetic_order": "none"}, "notes_on_the_results": {"notes": ["Every transition is moved up by 1.04 eV, which makes the least direct gap 4.80 eV, as in HSE06. The band gap in HSE06 is 4.69 eV, and without phonons nothing is absorbed between the two.", "The transition across r²SCAN's least direct gap, at the zone-boundary point k = (0, 0, 0.5), is forbidden or nearly so: its Kane energy 2|p|²/m is under 0.01 eV. The first transition at that point whose mean Kane energy is 1 eV or more lies 0.14 eV higher.", "Some polarisation reaches 1 per μm at 4.88 eV, and at 5.12 eV all of them do, a spread of 0.24 eV. The first polarisation lies along b and the last at 40° from a, 90° apart.", "Up to 12 eV, the mean ε₂, smoothed, has peaks of 7.0 at 6.9 eV and 4.8 at 10.7 eV."]}, "run_times": {"this_property": ["HSE06 single point with band energies (26 atoms, 16 k-points, bands at 3 k-points): 30 s on 16 vCPUs (AMD EPYC).", "r²SCAN single point with independent-particle optics, 2 runs (26 atoms, 54 k-points): 40 s (1 k-point for the optics, 98 empty bands) and 17 min (129 empty bands) on 4 vCPUs (AMD EPYC).", "Together these used 79 vCPU-minutes."]}}